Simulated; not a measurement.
{"formula": "Rb2AcUTe4", "space_group": "P2/m", "property": "orbital make-up of the electronic states", "method": {"name": "r²SCAN+rVV10, with Löwdin's projections of the states", "program": "our DFT code", "known_error": "In our tests on 61 crystals, our DFT code and VASP agreed within 0.05 eV on a centre and 1 point on a share nine times in ten, but another choice of orbitals often changes a share by 10 to 60% of itself, and typically moves a centre by 0.1 eV, or by 0.3 for an early metal's d and 0.7 for a metal's p."}, "notes": ["Our DFT code projects the states on free atoms' orbitals, made orthogonal by Löwdin's method, and our own script averages over energy, so counts and shares are approximate.", "A shell's centre is the mean energy of the middle 80% of its filled states, over all its element's atoms, and its marks are the means around their 10% and 90% points. Its count includes its share of the bonds, so a formally empty shell has one too.", "Energies are from the valence-band top, and states are counted down to −12 eV, or −17 for Rb 4p, Ac 6d, U 6d, Te 5s and Te 5p. A shell may have gaps between its marks, so its centre is a mean and needn't be a level. Weight in a distant band can pull a mark far out, and the centre too.", "In reality the 5f states of U are much changed by spin–orbit coupling and by correlation, which are left out, so their figures are only a rough guide.", "The shares of the highest filled and the lowest empty state are means over any states that are degenerate with them. Those within 0.3 eV can differ, since a flatter band nearby can outweigh that state.", "The rest of the states lies in shells that aren't named, such as most elements' outer s, or in no orbital, as between the atoms. Most metals' empty p shells aren't projected on, so their neighbours' counts and shares take in part of that weight.", "The d shells of Ac and U are wide enough to take in part of the neighbours' states, so their weight in the filled states can be too high.", "The f shell of Ac is empty in the free atom, so its count is mixed in from other states, and its weight in the filled states depends much on the projection.", "These states are calculated without spin–orbit coupling, which would split Rb 4p and Te 5p, and could mix or swap the make-up of the band edges.", "The remaining notes are on the crystal's structure and ground state.", "A partly filled 5f shell has several states in r²SCAN, and a calculation can end in one that is up to 0.1 eV per atom above the lowest, with another gap and another ranking of the magnetic orders.", "The ground state's moments on uranium are the spins alone, without the orbital moments that spin–orbit coupling brings. The real moments on uranium, and their order, may be quite different, or they may vanish.", "The ground state's two gaps alone don't show whether spin–orbit coupling has inverted the bands.", "With spin–orbit coupling a gap in r²SCAN+rVV10 is usually too narrow, unless the bands are inverted, so it needn't be nearer the real one than the gap without.", "r²SCAN+rVV10 can choose the wrong magnetic order, or give one to a crystal that really has none."], "caution": "The crystal's structure or ground state is in some doubt; see the notes after the results.", "structure": {"cell": {"a": 8.217, "b": 4.742, "c": 8.874, "beta": 107.96}, "sites": [["Rb", "1a", 0, 0, 0], ["Rb", "1e", 0.5, 0.5, 0], ["Ac", "1f", 0, 0.5, 0.5], ["U", "1g", 0.5, 0, 0.5], ["Te", "2m", 0.2483, 0, 0.7149], ["Te", "2n", 0.2733, 0.5, 0.2906]], "relaxed_in": "r²SCAN+rVV10", "starting_structure": "a calculated one from the Alexandria database"}, "values": {"filled_shells": {"Rb 4p": {"electrons_per_atom": 6.0, "centre_eV": -12.14, "lower_mark_eV": -12.3, "upper_mark_eV": -11.7}, "Ac 6d": {"electrons_per_atom": 1.9, "centre_eV": null, "lower_mark_eV": null, "upper_mark_eV": -2.3}, "Ac 5f": {"electrons_per_atom": 0.4, "centre_eV": -3.19, "lower_mark_eV": -10.4, "upper_mark_eV": -1.8}, "U 6d": {"electrons_per_atom": 1.9, "centre_eV": null, "lower_mark_eV": null, "upper_mark_eV": -2.3}, "U 5f": {"electrons_per_atom": 3.2, "centre_eV": -0.22, "lower_mark_eV": -1.4, "upper_mark_eV": -0.1}, "Te 5s": {"electrons_per_atom": 1.7, "centre_eV": -10.97, "lower_mark_eV": -11.7, "upper_mark_eV": -10.7}, "Te 5p": {"electrons_per_atom": 4.7, "centre_eV": -2.62, "lower_mark_eV": -3.6, "upper_mark_eV": -1.9}}, "shares_within_0.3_eV_of_the_valence_band_top_percent": {"U 5f": 95, "Te 5p": 3, "Ac 6d": 1, "U 6d": 1, "the rest": 1}, "shares_within_0.3_eV_of_the_conduction_band_bottom_percent": {"U 6d": 42, "Ac 6d": 30, "Te 5p": 8, "U 5f": 4, "Ac 5f": 1, "the rest": 14}, "shares_of_the_highest_filled_state_percent": {"U 5f": 88, "Te 5p": 11, "Ac 5f": 1, "the rest": 1}, "shares_of_the_lowest_empty_state_percent": {"U 6d": 46, "Ac 6d": 33, "Te 5p": 7, "the rest": 14}, "other_spins_edge_below_the_valence_band_top_eV": 1.52, "other_spins_edge_above_the_conduction_band_bottom_eV": 0.24, "top_and_bottom_have_opposite_spins": false}, "ground_state": {"method": "r²SCAN+rVV10", "program": "our DFT code", "energy_above_hull_meV_per_atom": 7, "magnetic_order": "ferromagnetic", "kind_of_order_is_decided_in_this_method": false}, "notes_on_the_results": {"notes": ["Part of Ac 6d lies far down, among the s bands, which pull its lower mark down to −11.0 eV, and can pull its centre too, which comes out at −3.78 eV, so neither is given as a value.", "Part of U 6d lies far down, among the s bands, which pull its lower mark down to −10.9 eV, and can pull its centre too, which comes out at −3.70 eV, so neither is given as a value.", "The highest energy at which Rb 4p holds most of the states is −11.95 eV, and the next band begins 0.35 eV above that.", "The remaining notes are on the crystal's structure and ground state.", "The magnetic order is undecided, since the lowest states are too close to rank with confidence.", "The gap depends on the order: in r²SCAN+rVV10 and on the same k-points, another state, with opposed spins and no net moment, has a gap that is 0.10 eV wider.", "The magnetic order is in doubt, since the runs that ranked the orders may have filled the orbitals differently.", "In r²SCAN+rVV10, a gap as narrow as this crystal's is often half the real one, or less."]}, "run_times": {"this_property": ["Our DFT code, r²SCAN+rVV10 single point with density of states (8 atoms, 96 k-points, 588-point k-mesh for the density of states, spin-polarised): 6.4 min on 16 vCPUs (Intel Xeon)."]}}